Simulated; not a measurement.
{"formula": "CoRuRh2", "space_group": "P4/mmm", "property": "relaxed structure and formation energy", "method": {"name": "r²SCAN", "program": "dft", "known_error": "On magnetic metals in our tests, it missed measured formation enthalpies by 0.08 eV per atom and volumes by 2% on average. Its competing phases and elements may have used any of our builds. Put on one zero, their energies agreed within 0.13 meV per atom in nine of ten, but about one magnetic run in fifty ended in another state."}, "notes": ["A learned potential took the relaxation's first steps, and DFT finished it. No distortion of lower symmetry was looked for, except any that an order of spins or orbitals brings, so the crystal may be unstable against one.", "The hull is built from a list of measured and predicted phases of these elements, in the same method. Most of those were relaxed by a learned potential and then loosely by DFT, which in a few left the potential's cell as it was.", "In our tests the cohesive energies of 22 transition metals missed by 0.4 eV per atom on average, and a compound carries its elements' errors in proportion.", "The states at the Fermi level are averaged over about 0.1 eV.", "The formation energy is relative to ferromagnetic fcc Co (lower in r²SCAN than its usual form), hcp Ru and fcc Rh.", "Our list of phases has no other structure of this formula, so none was compared.", "r²SCAN puts the magnetic metals Cr, Fe and Co too low in energy beside many of their compounds, so one that has been made can seem unstable, most of all where that element is among its competing phases. In our tests, the formation energies of CoSb, Co₂P, Zr₂Co, HfCo₂, FeGe, FeSi and Cr₃Si lay about 0.1 to 0.2 eV per atom above measured ones, but those of Pt's alloys with Cr or Fe (CrPt₃, FePt, FePt₃ and Fe₃Pt) lay about as far below.", "r²SCAN can give a metal moments that are too large, or that the real one lacks, and can choose the wrong order."], "structure": {"cell": {"a": 2.676, "c": 7.341}, "sites": [["Co", "1a", 0, 0, 0], ["Ru", "1b", 0, 0, 0.5], ["Rh", "2h", 0.5, 0.5, 0.244]], "relaxed_in": "r²SCAN", "before_relaxation": {"source": "a calculated one from the Alexandria database", "space_group": "P4/mmm", "cell": {"a": 2.693, "c": 7.394}, "sites": [["Co", "1a", 0, 0, 0], ["Ru", "1b", 0, 0, 0.5], ["Rh", "2h", 0.5, 0.5, 0.2427]]}}, "values": {"formation_energy_eV_per_atom": 0.049, "energy_above_hull_meV_per_atom": 67, "cohesive_energy_eV_per_atom": 5.43, "band_gap_eV": 0.0, "states_at_fermi_level_per_eV_per_atom": 0.88, "unenhanced_sommerfeld_coefficient_mJ_per_K2_per_mol_of_atoms": 2.07, "density_g_per_cm3": 11.56, "volume_Å3_per_atom": 13.14, "magnetic_order": "ferromagnetic", "kind_of_order_is_decided_in_this_method": true, "net_moment_μB_per_formula_unit": 2.6, "dimensions_of_bonding": 3, "is_polar": false, "nearest_neighbours_Å": {"Co–Rh": 2.61, "Ru–Rh": 2.67}, "neighbours": {"Co": "8 Rh at 2.61 Å and 4 Co at 2.68 Å [cuboctahedron]", "Ru": "8 Rh at 2.67 Å and 4 Ru at 2.68 Å [cuboctahedron]", "Rh": "4 Co at 2.61 Å, 4 Ru at 2.67 Å and 4 Rh at 2.68 Å [cuboctahedron]"}, "shortest_distances_of_other_pairs_Å": {"Co–Ru": 3.67}, "lowest_mixture_of_other_formulas": [{"formula": "RuRh", "space_group": "P-3m1", "share_of_atoms": 0.49, "formation_energy_eV_per_atom": -0.008, "structure_is_from": "Alexandria"}, {"formula": "Co7Rh6", "space_group": "R-3m", "share_of_atoms": 0.464, "formation_energy_eV_per_atom": -0.029, "structure_is_from": "our own calculations"}, {"formula": "RuRh8", "space_group": "I4/mmm", "share_of_atoms": 0.046, "formation_energy_eV_per_atom": -0.002, "structure_is_from": "Alexandria"}], "energy_above_that_mixture_meV_per_atom": 67}, "run_times": {"relaxation_and_ground_state": ["The learned potential PET-OMat, first guess at the structure, which DFT may not use (4 atoms): 11 s on 4 vCPUs (AMD EPYC).", "r²SCAN single point, 15 runs: from 8 s (4 atoms, 588 k-points, light settings) to 44 s (8 atoms, 972 k-points, spin-polarised) on 4 vCPUs (Intel Xeon), summing to 4.2 min.", "r²SCAN single point, 4 runs (spin-polarised): from 11 s (16 atoms, 150 k-points, light settings) to 48 s (16 atoms, 320 k-points, light settings) on 16 vCPUs, summing to 1.7 min.", "r²SCAN relaxation (4 atoms, 726 k-points, spin-polarised, 5 steps): 24 s on 4 vCPUs (Intel Xeon).", "r²SCAN relaxation, 3 runs (spin-polarised): from 9 s (4 atoms, 3,888 k-points, 4 steps) to 24 s (8 atoms, 1,944 k-points, 5 steps) on 16 vCPUs, summing to 47 s.", "r²SCAN single point with band energies (4 atoms, 3,888 k-points, bands at 355 k-points, spin-polarised): 25 s on 16 vCPUs (Intel Xeon).", "Together these used 65 vCPU-minutes."]}}